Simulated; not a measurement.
{"formula": "InTaO4", "space_group": "Pnc2", "property": "large polarons", "method": {"name": "r²SCAN, by Fröhlich's model and Feynman's solution of it, from the band masses, the Born charges and the vibrations at Γ", "program": "dft", "known_error": "In our tests on six simple semiconductors and halides, the electrons' coupling lay within 20% of the value that follows from measurements in five (listed by Devreese, arXiv:cond-mat/0004497) and was half of it in CuCl (whose measured phonon we took from memory), and holes, edges of d or f bands and compounds of Pb, Bi or Po weren't tested."}, "notes": ["Spin–orbit coupling is left out. Where an edge is made of the levels of In or Ta, other than s levels, it can change that carrier's mass severalfold, and the other values change with the mass.", "Masses are in electron masses, at the polar phonons' energy from each band edge, and α is the Fröhlich coupling. The model leaves out short-range forces, which can trap a carrier whatever its α.", "Here k is in the reciprocal vectors of the cell that is given.", "The remaining notes are on the crystal's structure and ground state.", "In a wide-gap oxide of Ti, V, Nb, Ta, Mo or W, the gap in r²SCAN is typically 0 to 15% below the measured edge of absorption, by our tests."], "caution": "The crystal's structure or ground state is in some doubt; see the notes after the results.", "structure": {"cell": {"a": 5.237, "b": 4.804, "c": 5.774}, "sites": [["In", "2a", 0, 0, 0], ["Ta", "2b", 0.5, 0, 0.3624], ["O", "4c", 0.1922, 0.2095, 0.2879], ["O", "4c", 0.3483, 0.7409, 0.5689]], "relaxed_in": "r²SCAN", "starting_structure": "a calculated one from the Alexandria database"}, "values": {"electron_frohlich_coupling": 2.59, "electron_polaron_binding_meV": 200, "electron_polaron_mass_m_e": 2.3, "hole_frohlich_coupling": 3.53, "hole_polaron_binding_meV": 276, "hole_polaron_mass_m_e": 6.2, "mean_longitudinal_polar_phonon_meV": 75}, "ground_state": {"method": "r²SCAN", "program": "dft", "energy_above_hull_meV_per_atom": 30, "magnetic_order": "none"}, "notes_on_the_results": {"notes": ["ε∞ is 4.56 and ε₀ is 18.6, and 1/ε∞ − 1/ε₀, as a mean over directions, is 0.164. The longitudinal polar modes that screen most lie between 38 and 97 meV.", "Electrons, at Γ: the conductivity mass is 1.3, and α uses ⟨√m⟩² = 1.3. Summed over the polar modes, α is 2.59, and with a mean phonon of 74 meV the length √(ħ/2mω) is 6.3 Å. The polaron is bound by 200 meV, and its mass is 2.3. By direction and band, the masses run from about 0.66 to 2.4 or more, so one mass stands for them only roughly.", "Holes, at a point near k = (0.25, 0, 0): the conductivity mass is 2.3, and α uses ⟨√m⟩² = 2.4. Summed over the polar modes, α is 3.53, and with a mean phonon of 74 meV the length √(ħ/2mω) is 4.6 Å. The polaron is bound by 276 meV, and its mass is 6.2. With the band's anisotropy, the coupling adds to the polaron's mass, to first order, as α = 4.46 would in a round band. By direction and band, the masses run from about 0.91 to 8.5 or more, so one mass stands for them only roughly. So heavy a carrier, with so short a length, may really be a small polaron, which this model doesn't describe. The band is no ellipsoid, and by a rough estimate its warping could change the polaron's mass by a tenth to a fifth.", "Each band within 0.12 eV of an edge is calculated out to 0.4 Å⁻¹ from it, and interpolated smoothly between the calculated directions. The conductivity mass is from the carriers' mean squared speed in those bands, by Boltzmann's weights. Their kT is set to two fifths of the phonons' energy, so that a parabolic band's current would be carried at that energy.", "For the coupling and the range of masses, a band is taken as a parabola in each direction, which understates α and the polaron's mass where it flattens further out. Where it doesn't reach the phonons' energy, the parabola is fitted where it comes nearest to that, and is rough. In the coupling, a split-off band counts by its Boltzmann factor at 300 K, or is left out if it's over 0.04 eV away and flat in some direction. A polaron's mass is the conductivity mass times the factor that Feynman's whole solution gives for the ellipsoid that best fits its band.", "The remaining notes are on the crystal's structure and ground state.", "The crystal lies 30 meV per atom above another structure of this formula, a measured one (COD 4329321) in space group P2/c."]}, "run_times": {"this_property": ["r²SCAN DFPT Γ-point phonons, permittivity and Born charges with their ground state (12 atoms, 72 k-points, further k-points of its own for the field's response): 28 s on 16 vCPUs (AMD EPYC).", "r²SCAN single point with band energies, 3 runs (12 atoms, 72 k-points): from 10 s (bands at 10 k-points) to 25 s (bands at 98 k-points) on 4 vCPUs (AMD EPYC), summing to 53 s.", "Together these used 11 vCPU-minutes."]}}